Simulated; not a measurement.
{"formula": "BaMg(CO3)2", "space_group": "R-3", "property": "point defect", "of": {"defect": "interstitial H"}, "method": {"name": "r²SCAN supercell at one k-point, searched from several starting structures in PBEsol, corrected for its size, and set against HSE06's band edges", "program": "VASP 6.6.1, with our DFT code for the band edges and the permittivity, and pydefect 0.10.1 for the correction", "known_error": "Hydrogen's levels were 0.07 eV from measured ones on average in eight semiconductors, though in wide gaps it came out deep where a shallow state is also seen; formation energies were 0.5 eV off for Schottky and Frenkel pairs, nearly all in halides, and a like calculation of neutral oxygen vacancies was 0.8 eV off."}, "notes": ["Charges from +1 to −1 were calculated, in a supercell of 60 atoms whose images lie 9.5 Å apart. There, at one mean-value k-point, away from Γ, VASP relaxed ten defect structures with PBEsol, and then, with r²SCAN, the best at each charge that the defect held. A relaxation stops, often at its first step in the second functional, once it is predicted to gain under 4 meV more in the first or 8 meV in the second, and that gain is counted. One that runs out of steps may have up to 50 meV left. The size correction (after Kumagai and Oba) uses a static permittivity of 9.2 to 12.8 by axis.", "Only its likeliest places were calculated, so a lower one may have been missed. Only the nearest neighbours are listed, so longer bonds may be left out. HSE06 often makes so wide a gap too narrow, by a few tenths of an eV or, in the widest, by over 2 eV, so levels may lie further from one edge or both than is given, and one just inside the true gap may be missed. The edges' error also passes into the formation energies of charged states, and of those with a shallow or localised carrier.", "The remaining notes are on the crystal's structure and ground state.", "The gap in r²SCAN is typically 20 to 30% too narrow, by our tests."], "caution": "Some of these results are doubtful; see the notes after them.", "structure": {"cell": {"a": 5.031, "c": 16.669}, "sites": [["Ba", "3a", 0, 0, 0], ["Mg", "3b", 0, 0, 0.5], ["C", "6c", 0, 0, 0.2395], ["O", "18f", 0.0408, 0.4908, 0.9083]], "relaxed_in": "r²SCAN", "starting_structure": "a calculated one from the Alexandria database"}, "values": {"host_band_gap_eV": 6.25, "stable_charges": [1, -1], "transition_levels": [{"charges": "+1/-1", "above_valence_band_eV": 3.08, "below_conduction_band_eV": 3.17}], "formation_energy_with_fermi_level_at_valence_band_top_eV": {"+1": -1.22, "-1": 4.94}, "formation_energy_with_fermi_level_in_mid_gap_eV": 1.82, "growth_for_these_energies": {"favours_the_defect": "most", "chemical_potentials_from_elements_at_0_K_eV": {"H": -0.71}, "in_equilibrium_with": ["H₂ gas at 1000 K and 1 bar"]}}, "ground_state": {"method": "r²SCAN", "program": "our DFT code", "energy_above_hull_meV_per_atom": 2, "magnetic_order": "none"}, "notes_on_the_results": {"notes": ["Aligned by the mean electrostatic potential, HSE06's valence-band top lies 0.90 eV below r²SCAN's, and its conduction-band bottom 0.45 eV above r²SCAN's, whose gap is 4.90 eV with the supercell's settings. Unless it is said below, a deep level stays put while those edges move, so its depth changes by that edge's shift.", "The level (+1/−1) takes more than one electron at once (negative U), and there the charge 0 lies 0.97 eV higher with its hole self-trapped (and its self-interaction taken out).", "At a charge of +1, it has 2 O at 1.11 to 1.32 Å. At a charge of −1, it has 1 C at 1.11 Å.", "These further numbers aren't settled. The distortion that traps the hole costs 1.53 eV, so that its light would peak at 2.61 eV.", "With the Fermi level at the valence-band top, the formation energy is 2.83 eV at a charge of 0. By these runs that charge is never stable.", "H₂ is taken as no richer than at 1000 K and 1 bar, and all else is at 0 K. Steam and hydrogen's other gaseous compounds are counted only as solids at 0 K, so in a crystal that hydrogen reduces easily the true formation energy is higher. With the Fermi level less than 1.22 eV above the valence-band top, or less than 1.31 eV below the conduction-band bottom, its energy is below zero, so it would form until it had pushed the Fermi level back.", "Another form of this crystal is 1 meV per atom lower, so this one may be unstable to a distortion that this supercell can't hold."]}, "run_times": {"this_property": ["Our DFT code, r²SCAN single point, 2 runs (10 atoms): 4 s (81 k-points) and 7 s (320 k-points) on 4 vCPUs (Intel Xeon).", "Our DFT code, HSE06 single point (10 atoms, 50 k-points): 8 s on 16 vCPUs (AMD EPYC).", "Our DFT code, r²SCAN single point with band energies (10 atoms, 196 k-points, bands at 4 k-points): 7 s on 4 vCPUs (Intel Xeon).", "Our DFT code, r²SCAN DFPT Γ-point phonons, permittivity and Born charges with their ground state (10 atoms, 81 k-points, further k-points of its own for the field's response): 10 s on 16 vCPUs (AMD EPYC).", "pydefect, finite-size charge corrections, 18 runs: 2 to 3 s each on 4 vCPUs (AMD EPYC), summing to 44 s.", "Its runs, timed or not, include those on the perfect crystal, and any on an element, but not those behind its hull of competing phases."]}}